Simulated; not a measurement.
{"film": "amorphous In–Ga–Zn oxide (In:Ga:Zn = 4:2:3)", "defect": "an oxygen vacancy", "method": "Plane-wave PAW DFT in VASP 6.6.1, with the potentials In_d, Ga_d_GW, Zn, O and H, at 450 eV, in a periodic amorphous cell of about 72 metal atoms, made self-consistent at the one k-point (¼, ¼, ¼). Each run begins with a rough one in PBEsol, which in a charged cell gives a BRMIX warning, as it starts from neutral atoms. Every run is a single point at a structure that r²SCAN relaxed in our DFT code, in a cell that a learned potential had quenched. A defect's structure is a minimum from a search about one site. It needn't be the lowest there, nor its charge the stable one. The cell has one defect for about 100 O, and a uniform background cancels any charge. Its O are matched to the perfect film's by the least movement, which also names any vacant site, and a distance from the defect is from the nearest of that site and its H. r²SCAN and LAK are meta-GGAs, and HSE06 is a screened hybrid. A hyperfine coupling, as ESR or ENDOR sees it, is between the cell's one unpaired electron and a nucleus, with the atoms at rest, scalar relativity and no spin–orbit coupling. It has an isotropic (Fermi contact) part and a dipolar one, and its principal values include both. The core's polarisation is included for O, and left out for the metals. The nuclear g-factors are 5.586 for ¹H, −0.758 for ¹⁷O, 1.231 for ¹¹⁵In, 1.344 for ⁶⁹Ga and 0.350 for ⁶⁷Zn, from PySCF's table. An atom's spin is that within its own sphere, so the atoms' spins add up to less than one, and H's small sphere holds only about 37% of a neutral H atom's. The spread is the share of the atoms over which the spin lies, by the participation ratio of their spins' sizes. The pattern's standard deviation is that in field of all the ESR lines together, resolved splittings included, from the couplings of all the cell's In, Ga and H, taken as those isotopes, over all directions, at a g of 2 and in a much greater field. It isn't one line's width, and where one nucleus gives most of it, ESR may see separate lines. In, Ga and Zn count as bonded to O within 2.65, 2.35 and 2.5 Å, and to H within 2.45, 2.2 and 2.25, and H to O within 1.3.", "film's_making": "The film is modelled by 6 cubic, periodic and stoichiometric cells of 168 atoms, with no surface and no hydrogen of their own. A learned potential cooled each from a melt, at 10 K/ps from 1,900 to 700 K, at no pressure. 2 more of this film's cells were dropped for beginning to crystallise. r²SCAN relaxed the cells to zero pressure, though a cube keeps a shear stress of about 1 GPa, and aged them: it put a vacancy (neutral, and +2) or a proton at each O, or a hydride beside each metal atom, relaxed, undid that and relaxed again, and kept any form that was over 0.04 eV lower with no O–O or metal–metal bond. A wider search can still find lower ones. A sputtered or ALD film isn't made so, and its structure may differ.", "known_errors": "Such a form is almost never the stable one, and many sites have none. Of about 2,100, 99% lay over the mean of the two neighbouring charges in HSE06, and a neutral H atom by 1.7 to 3.2 eV. In eight small radicals in r²SCAN, each element's largest principal values were on average within 3% of those of PySCF with all electrons. In another, whose spin lies in a p orbital of O, r²SCAN's isotropic part there was 50% too large, and HSE06's 4%. At a Zn with spin in its d shell, the core's term that is left out can exceed the isotropic coupling. In six defects' cells in r²SCAN, four k-points moved the largest isotropic coupling by at most 3%, though in three the gap closed, so a larger cell, which wasn't tried, might not hold the electron so. LAK's and HSE06's values are at r²SCAN's structure, and would differ at their own. No second code has repeated a film.", "lab_check": "Against the largest principal values at ten nuclei, of interstitial Zn in ZnSe, H in CaF₂, muonium in MgO and the radicals ZnH, GaO and InO, HSE06's median miss was 5%, with eight within 30%, which passes our bars of 15% and three quarters. r²SCAN's was 5%, and LAK's 6%. But the only Ga and In among them, in GaO and InO, were 46 and 68% too small in HSE06, 30 and 44% in r²SCAN, and 10 and 12% in LAK. We found no measured coupling of a vacancy, or in a film.", "series": "Hyperfine couplings: oxygen vacancies in amorphous In–Ga–Zn oxide (In:Ga:Zn = 4:2:3)", "cell": {"name": "cell 2, site 78", "atoms_with_no_defect": "In32 Ga16 Zn24 O96", "side_Å": 12.93, "film's_density_g/cm³": 6.04}, "charge": "+1", "metals_about_the_vacant_site_in_the_perfect_film": "In4", "about_this_form": ["In r²SCAN this form's highest filled level lies over the conduction edge or within 0.6 eV of it, so in a larger cell the band may take its electrons."], "electrons": "one more than O²⁻, OH⁻, H⁻ and H₂ need", "spin's_spread": {"r²SCAN": 0.183, "LAK": 0.156, "HSE06": 0.142}, "atom_with_the_most_spin_in_its_sphere": {"r²SCAN": "In 20", "LAK": "In 20", "HSE06": "In 20"}, "nuclei,_which_are_any_H_and_the_atoms_with_the_most_spin_or_contact_density": [{"nucleus": "¹¹⁵In of atom 20", "neighbours": "O at 2.06, 2.13, 2.20, 2.26 and 2.33 Å; nearest metal Zn at 3.05 Å", "from_the_defect_Å": 2.18, "in_the_perfect_film": "O at 2.08, 2.09, 2.17, 2.24, 2.37 and 2.40 Å; nearest metal In at 3.01 Å", "moved_from_there_Å": 0.06, "spin_in_s,_p_and_d": {"r²SCAN": "0.040 0.018 0.005", "LAK": "0.041 0.021 0.004", "HSE06": "0.049 0.020 0.005"}, "isotropic_coupling_MHz": {"r²SCAN": 1246, "LAK": 1167, "HSE06": 1404}, "principal_values_MHz": {"r²SCAN": [1222, 1223, 1292], "LAK": [1140, 1140, 1223], "HSE06": [1376, 1377, 1458]}}, {"nucleus": "¹⁷O of atom 77", "neighbours_(and_how_many_O_each_metal_has)": "Zn at 2.16 Å (5 O), In at 2.18 Å (5 O), In at 2.20 Å (5 O), In at 2.26 Å (5 O)", "from_the_defect_Å": 2.82, "in_the_perfect_film": "Zn at 2.08 Å (5 O), In at 2.15 Å (5 O), In at 2.21 Å (6 O), In at 2.37 Å (6 O)", "moved_from_there_Å": 0.08, "spin_in_s,_p_and_d": {"r²SCAN": "0.008 0.030 0.000", "LAK": "0.008 0.035 0.000", "HSE06": "0.010 0.029 0.000"}, "isotropic_coupling_MHz": {"r²SCAN": -77, "LAK": -78, "HSE06": -91}, "principal_values_MHz": {"r²SCAN": [-71, -71, -90], "LAK": [-71, -71, -91], "HSE06": [-84, -85, -105]}}, {"nucleus": "¹⁷O of atom 91", "neighbours_(and_how_many_O_each_metal_has)": "Zn at 1.98 Å (4 O), Zn at 2.01 Å (5 O), In at 2.13 Å (5 O), In at 2.24 Å (5 O)", "from_the_defect_Å": 2.95, "in_the_perfect_film": "Zn at 1.95 Å (4 O), Zn at 2.01 Å (5 O), In at 2.09 Å (6 O), In at 2.26 Å (6 O)", "moved_from_there_Å": 0.1, "spin_in_s,_p_and_d": {"r²SCAN": "0.005 0.033 0.000", "LAK": "0.005 0.036 0.000", "HSE06": "0.006 0.034 0.000"}, "isotropic_coupling_MHz": {"r²SCAN": -48.6, "LAK": -49.2, "HSE06": -55.5}, "principal_values_MHz": {"r²SCAN": [-41.6, -42.1, -62.1], "LAK": [-42.5, -42.6, -62.5], "HSE06": [-47.6, -48.5, -70.3]}}, {"nucleus": "¹¹⁵In of atom 28", "neighbours": "O at 2.02, 2.14, 2.16, 2.20 and 2.24 Å; nearest metal Zn at 2.99 Å", "from_the_defect_Å": 2.41, "in_the_perfect_film": "O at 2.05, 2.15, 2.18, 2.22, 2.26 and 2.26 Å; nearest metal Zn at 3.00 Å", "moved_from_there_Å": 0.17, "spin_in_s,_p_and_d": {"r²SCAN": "0.018 0.011 0.003", "LAK": "0.018 0.013 0.004", "HSE06": "0.022 0.013 0.004"}, "isotropic_coupling_MHz": {"r²SCAN": 557, "LAK": 523, "HSE06": 608}, "principal_values_MHz": {"r²SCAN": [542, 542, 587], "LAK": [504, 505, 559], "HSE06": [590, 590, 643]}}, {"nucleus": "¹¹⁵In of atom 7", "neighbours": "O at 2.08, 2.11, 2.16, 2.18 and 2.23 Å; nearest metal In at 3.30 Å", "from_the_defect_Å": 2.34, "in_the_perfect_film": "O at 2.09, 2.18, 2.20, 2.20, 2.21 and 2.25 Å; nearest metal In at 3.27 Å", "moved_from_there_Å": 0.13, "spin_in_s,_p_and_d": {"r²SCAN": "0.015 0.006 0.004", "LAK": "0.014 0.006 0.004", "HSE06": "0.018 0.007 0.004"}, "isotropic_coupling_MHz": {"r²SCAN": 452, "LAK": 386, "HSE06": 506}, "principal_values_MHz": {"r²SCAN": [441, 442, 473], "LAK": [373, 374, 412], "HSE06": [493, 494, 531]}}, {"nucleus": "¹¹⁵In of atom 1", "neighbours": "O at 2.09, 2.12, 2.14, 2.21 and 2.42 Å; nearest metal In at 3.07 Å", "from_the_defect_Å": 4.55, "in_the_perfect_film": "O at 2.06, 2.10, 2.12, 2.15 and 2.61 Å; nearest metal Ga at 3.01 Å", "moved_from_there_Å": 0.4, "spin_in_s,_p_and_d": {"r²SCAN": "0.012 0.002 0.000", "LAK": "0.011 0.003 0.000", "HSE06": "0.012 0.003 0.000"}, "isotropic_coupling_MHz": {"r²SCAN": 371, "LAK": 306, "HSE06": 344}, "principal_values_MHz": {"r²SCAN": [368, 369, 376], "LAK": [303, 303, 311], "HSE06": [341, 341, 350]}}], "ESR_pattern's_standard_deviation_mT": {"whole": {"r²SCAN": 157.5, "LAK": 144.0, "HSE06": 173.4}, "without_the_nucleus_that_adds_most": {"r²SCAN": 91.9, "LAK": 79.8, "HSE06": 96.6}}, "run_times": ["r²SCAN single point with spin, and hyperfine couplings, in VASP (167 atoms): 2,230 s on 16 vCPUs (AMD EPYC).", "LAK single point with spin, and hyperfine couplings, in VASP (167 atoms): 1,530 s on 16 vCPUs (Intel Xeon).", "HSE06 single point with spin, and hyperfine couplings, in VASP (167 atoms): 3,167 s on 32 vCPUs (AMD EPYC)."]}